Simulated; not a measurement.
{"formula": "Y2Ge2O7", "space_group": "Fd-3m", "property": "point defect", "of": {"defect": "Mg on Y's site"}, "method": {"name": "DD-RSH-CAM supercell at one k-point, with the atoms held where r²SCAN left them after a search in PBEsol, and corrected for its size", "program": "VASP 6.6.1, with our DFT code for the band gap and the permittivities, and pydefect 0.10.1 for the correction", "known_error": "Four deep acceptors' levels were 0.4 to 1.2 eV deeper than measured."}, "notes": ["Charges from +1 to −1 were calculated, in a supercell of 88 atoms whose images lie 9.9 Å apart. There, at one mean-value k-point, away from Γ, VASP relaxed eleven defect structures with PBEsol, and then, with r²SCAN, the best at each charge that the defect held. A relaxation stops, often at its first step in the second functional, once it is predicted to gain under 4 meV more in the first or 8 meV in the second, and that gain is counted. One that runs out of steps may have up to 50 meV left. The size correction (after Kumagai and Oba) uses a static permittivity of 16.7.", "VASP then ran DD-RSH-CAM on four of the defect's structures and on the perfect cell, with the atoms held. Those are the states that were stable in r²SCAN or might become so, and the hybrid hasn't tested any other charge. The valence-band top is the perfect cell's highest level, moved by r²SCAN's step from its k-point to the true top, and the gap of 6.6 eV is DD-RSH-CAM's by our DFT code. DD-RSH-CAM's share of exact exchange falls from 100% at short range to 24% at long range, which is the inverse of the crystal's electronic permittivity, and is half way between at 0.3 Å.", "This Mg has no valence electron left to give once the defect's charge is −1, so at +1 the further holes are on the host's atoms. Only the nearest neighbours are listed, so longer bonds may be left out.", "The remaining notes are on the crystal's structure and ground state.", "The gap in r²SCAN is typically 20 to 30% too narrow, by our tests."], "caution": "Some of these results are doubtful; see the notes after them.", "values": {"host_band_gap_eV": 6.55, "stable_charges": [1, 0, -1], "further_charges_may_be_stable": true, "transition_levels": [{"charges": "+1/0", "above_valence_band_eV": 1.03, "below_conduction_band_eV": 5.52}, {"charges": "0/-1", "above_valence_band_eV": 1.97, "below_conduction_band_eV": 4.59}]}, "structure": {"origin_choice": 2, "cell": {"a": 9.915}, "sites": [["Y", "16c", 0, 0, 0], ["Ge", "16d", 0.5, 0.5, 0.5], ["O", "8a", 0.125, 0.125, 0.125], ["O", "48f", 0.4236, 0.125, 0.125]], "relaxed_in": "r²SCAN", "starting_structure": "a calculated one from the Materials Project"}, "ground_state": {"method": "r²SCAN", "program": "our DFT code", "energy_above_hull_meV_per_atom": 0, "magnetic_order": "none"}, "notes_on_the_results": {"notes": ["As the Fermi level rises through the gap, the defect's charge goes from +1 to 0, then −1. (+1/0) lies 1.03 eV above the valence-band top and 5.52 eV below the conduction-band bottom. (0/−1) lies 1.97 eV above the valence-band top and 4.59 eV below the conduction-band bottom.", "Counting from the valence-band top, the study from r²SCAN's energies, in HSE06's gap of 5.2 eV, has (0/−1) at 1.19 eV. That puts (0/−1) 4.00 eV below HSE06's conduction-band bottom. That study's energy at a charge of 0 isn't plain r²SCAN's, whose self-interaction tends to spread a carrier. The trapped hole's energy is taken from its orbital, as calculated in the same structure without that carrier.", "At a charge of −1, it has 5 O at 1.97 to 2.36 Å, where Y had 8 O at 2.15 to 2.46 Å (of which 3 O are now 2.67 to 2.91 Å away), and lies 0.4 Å off the site. At a charge of 0, with one unpaired electron and 79% of the atoms' spin on one O, it has 5 O at 1.98 to 2.30 Å, where Y had 8 O at 2.15 to 2.46 Å (of which 3 O are now 2.70 to 3.11 Å away), and lies 0.4 Å off the site. At a charge of +1, it has 6 O at 1.94 to 2.23 Å, where Y had 8 O at 2.15 to 2.46 Å (of which 2 O are now 2.95 Å away), and lies 0.5 Å off the site, and one O atom has moved 1.4 Å towards the defect's site, and two O have formed a bond of 1.51 Å.", "At a charge of +1, DD-RSH-CAM leaves a force of 1.8 eV/Å, net of any in the perfect cell, on an atom, so that state might gain up to some tenths of an eV by relaxing. With self-interaction taken out, the study in r²SCAN traps a hole 1.19 eV from the valence-band top, at a charge of 0. Methods can differ by half an eV or more on such a carrier, even on one structure.", "No starting structure put a second hole into the first one's distortion, so a state with two may lie lower than any here, which would deepen its level or add one.", "In the study in r²SCAN, the last hole at a charge of +1 is bound hardly more deeply, if at all, than one that traps itself in the perfect crystal, which gains 0.53 eV with its self-interaction avoided. So it may belong or pass to the host, and that charge may not be stable. In our tests on nine oxides of Zn, Cd or main-group metals, DD-RSH-CAM's gap was always wider than the measured one, by 0.7 eV on average. So this gap may be too wide, and levels may lie nearer one edge or both than is given."]}, "run_times": {"this_property": ["Our DFT code, r²SCAN DFPT permittivity and Born charges with their ground state (22 atoms, 4×4×4 k-mesh, further k-points of its own for the field's response): 17 s on 4 vCPUs (AMD EPYC 9R45).", "Our DFT code, RPA@r²SCAN dielectric matrix at one q-point with its ground state (22 atoms, 4 k-points, 1,017 empty bands, 150 eV screening cutoff): 25 s on 16 vCPUs (AMD EPYC).", "Our DFT code, DD-RSH-CAM single point (22 atoms, 3×3×3 k-mesh): 22 s on 16 vCPUs (Intel Xeon 6975P-C).", "Our DFT code, DD-RSH-CAM's screened stand-in single point with band energies, 2 runs (22 atoms, 3×3×3 k-mesh, bands at 1 k-point): 22 to 39 s each on 16 vCPUs.", "Our DFT code, r²SCAN single point (22 atoms, 4×4×4 k-mesh): 6 s on 4 vCPUs (Intel Xeon 6975P-C).", "Our DFT code, HSE06 single point with band energies, 2 runs (22 atoms, 3×3×3 k-mesh, bands at 1 k-point): 18 to 24 s each on 16 vCPUs (AMD EPYC).", "Our DFT code, r²SCAN single point with band energies (22 atoms, 4×4×4 k-mesh, bands at 4 k-points): 7 s on 4 vCPUs (Intel Xeon 6975P-C).", "Our DFT code, r²SCAN DFPT Γ-point phonons, permittivity and Born charges with their ground state (22 atoms, 4×4×4 k-mesh, further k-points of its own for the field's response): 7.3 min on 4 vCPUs (AMD EPYC 7R43).", "pydefect, finite-size charge corrections, 18 runs: 2 to 3 s each on 4 vCPUs, summing to 42 s.", "Its runs, timed or not, include those on the perfect crystal, and the semilocal search for the defect's structures."]}}